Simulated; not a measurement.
{"formula": "IrGa2Al", "space_group": "Cmcm", "property": "plasma frequency and Fermi velocity", "method": {"name": "r²SCAN", "program": "The DFT code and BoltzTraP2 26.3.1", "known_error": "In our tests on 28 metals, its plasma frequencies missed the measured ones by 13% in the median and were mostly too high, most of all in the magnets Fe and FeSn, at 1.7 and 2.6 times the measured."}, "notes": ["BoltzTraP2 interpolated the bands from 1877 irreducible k-points. The sums over the Fermi surface are at 300 K, without spin–orbit coupling. The plasma frequency is Drude's, unscreened. All electrons are taken to have one mean free path λ, which isn't calculated. Correlations that make electrons heavier are left out."], "values": {"plasma_frequency_eV": 4.74, "rms_fermi_velocity_1e5_m_per_s": 6.6, "resistivity_times_mean_free_path_1e-16_ohm_m2": 15.2, "lowest_plasma_frequency_eV": 3.69, "highest_plasma_frequency_eV": 5.24, "resistivity_times_mean_free_path_along_best_axis_1e-16_ohm_m2": 12.5, "resistivity_times_mean_free_path_along_worst_axis_1e-16_ohm_m2": 22.3}, "structure": {"cell": {"a": 3.611, "b": 8.739, "c": 8.073}, "sites": [["Ir", "4c", 0, 0.2246, 0.25], ["Ga", "8f", 0, 0.3582, 0.5413], ["Al", "4c", 0, 0.9365, 0.25]], "relaxed_in": "r²SCAN", "starting_structure": "a calculated one from the Alexandria database"}, "ground_state": {"method": "r²SCAN", "program": "dft", "energy_above_hull_meV_per_atom": 72, "magnetic_order": "none"}, "notes_on_the_results": {"notes": ["The plasma frequency is 5.24 eV along c, 5.14 along a and 3.69 along b, with a root mean square of 4.74. On their own k-mesh, these sums have 0.32 states per eV and atom at the Fermi level.", "The resistivity times λ is 12.5 × 10⁻¹⁶ Ω m² along c, 13.7 along a and 22.3 along b, with a harmonic mean of 15.2."]}, "run_times": {"this_property": ["r²SCAN single point with band energies (8 atoms, 384 k-points, bands at 124 k-points): 18 s on 4 vCPUs (AMD EPYC).", "r²SCAN single point with band energies, 6 runs (8 atoms, 384 k-points): from 7 s (bands at 283 k-points) to 23 s (bands at 1,877 k-points) on 16 vCPUs (AMD EPYC), summing to 77 s.", "BoltzTraP2, band interpolation and Boltzmann transport, 4 runs (8 atoms, 4 bands): from 9 s (124 irreducible k-points) to 19 s (1,877 irreducible k-points) on 4 vCPUs (AMD EPYC), summing to 48 s.", "Together these used 25 vCPU-minutes."]}}